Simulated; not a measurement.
{"formula": "Li2DyZrF8", "space_group": "I-4", "property": "barrier to an ion's migration", "of": {"ion": "Li", "charge": 1, "mechanism": "vacancy", "path": "the easiest"}, "method": {"name": "HSE06 in a supercell, on paths from nudged elastic bands in the learned potential PET-OMat", "program": "Our DFT code, with UPET 0.3.1 and ASE 3.30 for the paths", "known_error": "In our tests on 21 barriers of charged defects in insulators, nearly all of them vacancies, HSE06 missed the measured one by 0.16 eV on average and was too low in 17, where r²SCAN missed by 0.13 eV; none of those tests was on a magnet."}, "notes": ["The barrier is the least energy, above the lowest form of one isolated vacancy, at which the hops that were found join into an endless path. The energy to make the vacancy, its binding to other defects, and zero-point motion are left out.", "The supercell has 96 atoms and repeats every 10.3 Å, with the crystal's lattice held. The vacancy is made by removing Li⁺, against a uniform background charge, so no polaron goes with it. The lattice is r²SCAN's, and HSE06's own could give another barrier. The potential has no notion of charge, so its own energies may be those of another charge.", "The potential's own figures and the size corrections come from structures that the learned potential PET-OMat relaxed and DFT didn't. The potential was trained on PBE, and has no notion of charge.", "Each energy has its own size correction, for the strain between the defect and its periodic copies, which the potential finds in a cell of 192 atoms.", "HSE06 samples the supercell's whole zone with one special k-point.", "An element's sites are numbered in the order in which the structure lists them.", "The search follows a limited number of forms and hops, and can miss a lower path.", "Fixed settings of the search for hops, unless a run says otherwise: BFGS relaxes the defect's forms to 0.015 eV/Å or for 150 steps, whichever comes first. Each hop is first relaxed halfway along, in up to 5 of the roomiest ways past the atoms in between. Only hops that may bear on a barrier, and a few more, get a band, by one of those ways. Another way gets one only if its middle lies below that band's top, so a lower way can be missed. A band starts with 5 to 9 images between its ends, and has springs of 1 eV/Å² and the improved tangent. FIRE moves it to 0.3 eV/Å or for 25 steps, and then, with its top image climbing and looser limits for the others, to 0.04 eV/Å or for 80 steps. A band that passes a resting place is split there. A top image that hasn't settled is then moved on its own, by BFGS. A hop is given up if its ends relax to other places, if over 0.12 eV/Å is left on its top image, or if an atom jumps over 2.2 Å between images. In a larger cell BFGS relaxes each form and saddle to 0.01 eV/Å or for 110 steps, with a saddle kept from moving along its unstable mode, or along its band if none is found. It counts as lost there if its fastest atom's distance to one of its 4 nearest neighbours changes by over 0.3 Å. Any band still running 120 minutes into the search is stopped, and so is any relaxation at 180 minutes.", "Fixed settings of the denser bands in PET-OMat: up to 12 hops that still have no saddle, and may decide the easiest path or the barrier that was asked for, get such bands from two starts, and keep the lower. Those have 7 to 35 images between their ends, whatever number the run has set, and springs of 5 eV/Å². FIRE moves them whole for up to 250 steps, and only then do their top images climb, by BFGS. They are given up 220 minutes into the search, and in this potential the search's other two limits on time are 180 minutes longer than usual.", "Fixed settings of DFT's correction of a hop: it takes up to 10 quasi-Newton steps, which start from the potential's force constants and move no atom over 0.2 Å. They end once the next is predicted to change the energy by under 0.02 eV, or 0.06 after the last that is allowed, and that change is added. A saddle whose first forces reach 0.15 eV/Å (rms) is also tested by a step off it, if any step is left. HSE06 takes its own such steps after the semilocal functional's, from that one's geometry and force constants wherever it has settled the cell.", "The remaining notes are on the crystal's structure and ground state.", "Dy is calculated as trivalent, with its 4f electrons held in the core, so their moment and levels are left out. Its PAW file is pslibrary's, regenerated with an added f projector that was set by agreement with VASP.", "r²SCAN can choose the wrong magnetic order, or give one to a crystal that really has none."], "caution": "Some of these results are doubtful; see the notes after them.", "values": {"barrier_eV": 0.52, "path_crosses_the_crystal": "in all three directions", "hops_calculated_in_DFT": [{"between": "Li1 and Li2", "length_Å": 3.68, "direction": "along ⟨201⟩", "saddle_above_the_lowest_form_eV": 0.52}], "energy_above_the_lowest_form_eV": {"Li1": 0.0, "Li2": 0.15}, "neighbours_of_the_moving_ion": {"at_the_limiting_saddle": "3 F at 1.77 to 1.93 Å", "nearest_other_atom_there": "F at 2.48 Å", "nearest_F_there_had_they_not_moved": "1.56 to 2.15 Å", "nearest_F_when_it_is_on_its_lattice_site": "4 at 1.88 Å"}, "size_correction_in_the_barrier_eV": -0.01, "by_the_learned_potential_alone": {"barrier_eV": 0.5, "energies_along_the_limiting_hop_without_size_correction_eV": [0.0, 0.15, 0.26, 0.43, 0.5, 0.4, 0.27, 0.17, 0.04], "limiting_hop_bows_by_Å": 0.3}}, "structure": {"cell": {"a": 5.127, "c": 10.55}, "sites": [["Li", "2a", 0, 0, 0], ["Li", "2c", 0, 0.5, 0.25], ["Dy", "2b", 0, 0, 0.5], ["Zr", "2d", 0, 0.5, 0.75], ["F", "8g", 0.1556, 0.2866, 0.9159], ["F", "8g", 0.1673, 0.7766, 0.3338]], "relaxed_in": "r²SCAN", "starting_structure": "a calculated one from the Alexandria database"}, "ground_state": {"method": "r²SCAN", "program": "our DFT code", "energy_above_hull_meV_per_atom": 45, "magnetic_order_without_4f_moments": "ferromagnetic", "kind_of_order_is_decided_in_this_method": false}, "notes_on_the_results": {"notes": ["As the potential relaxes it, without DFT, the vacancy is lowest at Li1. It is 0.04 eV higher at Li2.", "For comparison, r²SCAN by our DFT code puts the limiting saddle 0.51 eV above the same form of the vacancy, with the same correction for the cell's size, where HSE06 has 0.52.", "The supercell's net moment is 8.0 μB with the vacancy at rest, and 8.0 at the saddle. Each was started from one pattern of spins, and other states of the spins or orbitals, which weren't searched, could shift the barrier.", "On the vacancy as r²SCAN had relaxed it, HSE06 found forces of 0.10 eV/Å (rms), and took 1 step, which moved atoms by up to 0.03 Å. On the saddle as r²SCAN had relaxed it, HSE06 found forces of 0.06 eV/Å (rms), and took 1 step, which moved atoms by up to 0.06 Å.", "Of 3 candidate hops, the potential has a finished band for 1. Those with no finished band include one from Li2 to Li2, of 5.13 Å along a, whose roughly relaxed middle lies at 1.23 eV.", "To the potential this lattice is squeezed, with a mean pressure of 3.4 GPa, which can shift its own values. PET-OMat takes no spins as input, and learned mostly from parallel ones.", "In the supercell the potential has 0.50 eV for the saddle that limits its own easiest path, and on the same structures, with no atom moved, a second potential, MACE-MPA-0, has 0.40 eV.", "The remaining notes are on the crystal's structure and ground state.", "The magnetic order is undecided, since the lowest states are too close to rank with confidence.", "Without a U, the gap in r²SCAN of a compound with moments on an open d shell can be several times too narrow."]}, "run_times": {"this_property": ["Our DFT code, HSE06 single point, 7 runs (spin-polarised): from 78 s (12 atoms, 4×4×4 k-mesh) to 11 min (95 atoms, 1 k-point, charged cell) on 16 vCPUs, summing to 51 min.", "Our DFT code, r²SCAN single point (12 atoms, 4×4×4 k-mesh, spin-polarised): 12 s on 4 vCPUs (Intel Xeon).", "Our DFT code, r²SCAN single point, 12 runs (95 atoms, 1 k-point, spin-polarised, charged cell): 10 to 25 s each on 16 vCPUs, summing to 3.5 min.", "The learned potential PET-OMat, relaxations and nudged elastic bands for a vacancy's hops, then single points of the smaller cell in MACE-MPA-0 (95 atoms, at least 1 path, minima and saddles relaxed again with 191 atoms): 1.9 min on 16 vCPUs (AMD EPYC).", "The learned potential PET-OMat, finite-difference Hessian to precondition DFT's steps, 3 runs (95 atoms): 56 to 59 s each on 4 vCPUs (AMD EPYC), summing to 2.9 min.", "Together these used 15 vCPU-hours."]}}